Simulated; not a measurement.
{"formula": "Y4BeI5", "space_group": "C2/m", "property": "Bader charges", "method": {"name": "r²SCAN+rVV10, with Bader's analysis of the density", "program": "our DFT code", "known_error": "In our tests on over 100 crystals, our DFT code's and VASP's mean charges of an element differed by 0.01 e in the median, and by about 0.3 e at most, in perchlorates, where our DFT code's match a calculation with all the electrons."}, "notes": ["Sites are numbered by element in the order of the structure's list, and are given only where an element's atoms differ by 0.05 e or more.", "A Bader charge is not an oxidation state: in a salt it's usually smaller, and in an alloy it also counts how the atoms share the space.", "Our own script averages the atoms' charges, and gives any maximum of the density on a bond between two like atoms of a non-metal or metalloid to those atoms.", "Electrons between the atoms, as in an electride, count as an atom's unless the density has a maximum there.", "The values leave out spin–orbit coupling."], "structure": {"cell": {"a": 18.868, "b": 4.05, "c": 8.711, "beta": 103.02}, "sites": [["Y", "4i", 0.1438, 0, 0.0752], ["Y", "4i", 0.5, 0, 0.2111], ["Be", "2a", 0, 0, 0], ["I", "2c", 0, 0, 0.5], ["I", "4i", 0.3255, 0, 0.1759], ["I", "4i", 0.3312, 0, 0.6512]], "relaxed_in": "r²SCAN+rVV10", "starting_structure": "a calculated one from the Alexandria database"}, "values": {"mean_charges_e": {"Y": 1.54, "Be": -2.28, "I": -0.78}, "charges_of_unlike_sites_e": {"I1": -0.8, "I2": -0.8, "I3": -0.75}, "mean_basin_volumes_Å3": {"Y": 18.3, "Be": 29.7, "I": 44.3}}, "ground_state": {"method": "r²SCAN+rVV10", "program": "our DFT code", "energy_above_hull_meV_per_atom": 0, "magnetic_order": "none"}, "run_times": {"this_property": ["Our DFT code, r²SCAN+rVV10 single point with Bader charges (10 atoms, 288 k-points): 22 s on 16 vCPUs (Intel Xeon)."]}}